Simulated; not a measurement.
{"material": "amorphous SiO₂/largely crystalline HfO₂ with an oxide layer of 50% Ce and 50% Dy", "family": "dipole layers between amorphous silica and largely crystalline hafnia", "design": {"dopant": "Ce", "codopant": "Dy", "share": 50}, "added_cations_1e14_per_cm2": {"Ce": 3.63, "Dy": 3.63}, "method": "Learned potentials made this structure. NEP89 quenched the two films, and PET-MAD relaxed them, and then, with every mass set to 25 u, melted the middle of the stack at 5000 K, held it at 3200 K for 4.5 ps, cooled it to 1400 K in 9 ps and then to 100 K, and relaxed it. r²SCAN in our DFT code at 500 eV (PAW, Γ point, dipole correction) then relaxed it for up to 12 steps, towards 0.12 eV/Å. Atoms tagged 0 stayed where the potentials put them, and those tagged 2 moved as one body. The undoped stacks' and crystalline oxides' values were calculated beforehand in our DFT code, with the same PAW files. A threshold shift is the vacuum step of a blank, which is the same stack with a layer of HfO₂, less this stack's. The learned potential is poor for open 4f shells, so it melted Y in place of Dy, and only the DFT relaxation tells the two apart. There Dy is trivalent, with its 4f electrons held in the core, so their levels are left out of the gap.", "check_against_measurements": "This method missed its check: for six elements, differences between mean shifts were 0.32 V off, where 0.25 was allowed and predicting no change gives 0.44. That supports a large change's direction, and not its size. The other quantities are unchecked. No measured shift was compared for Ce. Measured with Dy alone, in other stacks: about −0.25 V from a 1 nm cap, of which an unknown share reached the interface (Van Elshocht et al., Journal of Vacuum Science and Technology B 27, 209, 2009).", "limits": "There is no silicon channel, gate metal or fixed charge, and the layer was put at the interface by hand. The potentials have no explicit long-range electrostatics. PET-MAD's energies favour large dipoles more than r²SCAN's do, so it probably exaggerates differences between layers. The slab's free faces can set its gap. The melt's height is fixed by an assumed volume for each oxide, which the added thickness mostly repeats.", "note": "This is one small glass. Its step scatters from glass to glass by 0.6 to 1.2 V, depending on the layer, so only the mean of many is a prediction. A state's shares are as our DFT code divides it among the atoms, and another division would give other shares.", "caution": "Some of these results are doubtful; see the notes after them.", "zero_of_the_shifts": "The blank only adds HfO₂ to HfO₂, which should shift nothing, yet its vacuum step lies 0.26 ± 0.05 V from that of the stack with no layer, for an unknown cause. So the zero of these shifts is unsure by about that much, and those from the blank were mostly more negative than the measured ones.", "threshold_shift_of_all_cells_V": {"mean": -0.493, "standard_error": 0.064, "cells": 121, "mean_from_the_stack_with_no_layer": -0.224}, "r2SCAN": {"vacuum_step_hafnia_less_silica_eV": -0.819, "slab_gap_eV": 1.633, "highest_filled_state_shares": {"O": 0.92, "Si": 0.02, "Hf": 0.01, "Dy": 0.0, "Ce": 0.05}, "lowest_empty_state_shares": {"O": 0.04, "Si": 0.0, "Hf": 0.0, "Dy": 0.0, "Ce": 0.96}, "threshold_shift_V": -0.701, "largest_force_left_eV_per_angstrom": 0.063, "dopants": {"Ce": {"effective_coordination_number": 5.52, "oxygen_bond_angstrom": 2.249, "share_of_its_oxygens_on_Si": 0.21, "share_of_its_oxygens_on_Hf": 0.68}, "Dy": {"effective_coordination_number": 5.49, "oxygen_bond_angstrom": 2.301, "share_of_its_oxygens_on_Si": 0.11, "share_of_its_oxygens_on_Hf": 0.72}}, "Si_O_Si_bridges": 45, "oxygens_on_one_Si": 6, "O_O_bonds": 0}, "structure_from_the_learned_potentials": {"cell_angstrom": [10.5, 10.5, 30.0], "elements": "O Si O Si O O O Si O O Si Si O O Si Si O Si O Si O O O O O O Si O O Si Si O Si O O O O O O O O O Si O Si Si Si Si O O O O O O O O Si Si O O O O Si Si O O Si O O O O Si O O Hf O Hf O O O O O O O Hf Hf O Hf O O O O O O O O O O O Hf O Hf O O O Hf Hf O Hf O Hf O O O O Hf O O O O O Hf Hf Hf O Hf O Hf O O O O O Hf Hf O Hf Hf Hf O Hf O Hf O O O O O Dy Dy Ce O O O O Ce O Ce O Dy Ce O Dy O O O", "tags": "1001101011100111000101100011100111001000000110010111100010001011001111101211211111111112221221112222222121112221222121212221111122212112222111221111111111111111111111", "positions_angstrom": [[6.704, 4.725, 14.746], [8.084, 5.656, 6.82], [2.458, 1.23, 8.016], [0.739, 1.655, 12.034], [4.055, 6.052, 10.119], [4.621, 7.228, 5.725], [2.565, 3.139, 10.025], [8.967, 0.831, 7.404], [6.477, 4.939, 18.802], [5.727, 7.981, 10.677], [2.996, 3.426, 11.556], [7.81, 8.662, 7.021], [7.625, 8.585, 8.654], [8.984, 4.636, 10.552], [3.134, 6.329, 11.43], [6.515, 9.091, 9.765], [8.011, 5.58, 8.448], [2.859, 3.557, 5.987], [8.404, 7.239, 6.493], [7.666, 5.744, 13.9], [5.014, 1.647, 7.463], [5.148, 6.561, 16.237], [9.951, 2.671, 11.959], [6.356, 9.006, 6.389], [0.539, 3.223, 8.184], [4.599, 8.04, 8.188], [5.889, 2.361, 11.536], [7.31, 3.008, 12.016], [5.738, 8.977, 13.134], [5.016, 5.669, 6.139], [3.93, 6.607, 8.614], [7.475, 9.703, 10.924], [1.242, 7.396, 9.441], [2.595, 4.926, 11.999], [9.648, 1.973, 6.456], [4.716, 5.544, 7.717], [1.026, 0.971, 10.565], [10.43, 6.488, 9.172], [6.643, 5.344, 6.055], [5.637, 10.237, 8.978], [2.336, 6.854, 8.372], [2.965, 3.714, 7.598], [6.07, 1.26, 8.61], [6.722, 6.573, 12.834], [5.603, 7.625, 12.292], [10.417, 3.417, 6.666], [4.815, 8.59, 6.659], [8.668, 8.71, 11.476], [9.85, 0.458, 8.699], [9.946, 9.545, 11.027], [7.205, 0.334, 14.336], [2.101, 2.427, 12.453], [1.849, 7.196, 10.95], [3.967, 4.629, 5.392], [7.546, 1.38, 7.962], [0.984, 8.976, 9.264], [5.69, 0.003, 13.651], [3.644, 0.997, 6.874], [3.87, 9.921, 6.444], [9.304, 4.615, 6.435], [4.593, 3.299, 11.788], [1.226, 3.705, 5.683], [8.963, 6.026, 9.724], [8.77, 3.773, 11.891], [8.76, 9.914, 6.616], [3.258, 1.998, 5.627], [0.224, 10.263, 9.838], [4.093, 7.043, 12.521], [5.99, 2.148, 9.94], [8.422, 6.611, 15.064], [1.603, 1.578, 16.662], [2.073, 2.758, 8.551], [1.452, 7.617, 20.884], [3.206, 9.018, 22.786], [10.272, 0.907, 16.907], [6.736, 10.037, 18.963], [1.454, 7.904, 23.072], [6.608, 7.535, 19.009], [10.268, 10.125, 18.642], [10.041, 4.969, 18.739], [5.709, 1.81, 16.455], [10.21, 7.59, 18.929], [4.956, 7.641, 20.968], [3.149, 10.208, 18.86], [3.125, 1.118, 20.445], [3.176, 6.197, 20.489], [1.415, 10.333, 20.649], [10.204, 10.491, 24.175], [8.453, 4.088, 24.601], [4.952, 4.088, 24.608], [4.888, 9.31, 17.253], [8.456, 1.282, 24.55], [1.456, 9.342, 24.598], [8.397, 5.136, 20.67], [4.895, 5.076, 20.801], [8.563, 10.368, 20.604], [10.203, 9.018, 22.785], [8.452, 9.34, 24.6], [4.953, 6.531, 24.551], [3.205, 5.238, 24.177], [10.201, 1.241, 22.59], [3.206, 10.487, 24.177], [1.451, 6.532, 24.543], [8.512, 2.334, 20.915], [1.45, 1.284, 24.547], [10.3, 1.065, 20.426], [10.223, 6.153, 20.429], [1.62, 8.433, 17.128], [6.704, 10.489, 24.177], [3.206, 3.768, 22.786], [8.452, 2.653, 23.075], [8.444, 7.632, 20.908], [6.7, 3.769, 22.787], [3.206, 1.241, 22.595], [4.954, 9.339, 24.604], [4.929, 8.961, 19.327], [6.698, 6.492, 22.595], [4.937, 10.433, 20.693], [6.701, 9.02, 22.785], [1.467, 2.336, 20.908], [10.203, 6.49, 22.59], [8.452, 7.904, 23.074], [6.702, 5.237, 24.179], [1.482, 8.89, 19.171], [8.12, 4.111, 16.881], [8.472, 8.815, 19.258], [4.823, 2.429, 20.983], [9.331, 10.429, 14.058], [1.456, 4.09, 24.6], [3.205, 6.492, 22.593], [4.957, 1.282, 24.553], [9.428, 1.747, 15.117], [8.455, 6.529, 24.544], [4.908, 3.643, 19.336], [6.647, 6.211, 20.525], [10.205, 3.766, 22.785], [4.954, 7.901, 23.076], [1.455, 2.652, 23.073], [10.205, 5.238, 24.174], [8.176, 1.07, 17.178], [6.762, 0.966, 20.518], [4.617, 0.116, 14.822], [4.953, 2.651, 23.077], [6.702, 1.243, 22.593], [3.268, 7.634, 19.032], [1.318, 5.656, 16.741], [10.301, 2.234, 18.674], [3.414, 2.342, 18.742], [3.112, 6.779, 16.986], [3.61, 0.781, 16.799], [8.423, 3.586, 18.999], [10.052, 9.686, 15.7], [0.42, 0.514, 13.096], [6.519, 2.35, 19.103], [3.488, 5.043, 18.581], [6.933, 6.162, 16.835], [1.496, 5.104, 20.363], [6.738, 10.103, 16.651], [5.597, 1.015, 12.38], [1.477, 3.951, 18.32], [7.398, 2.674, 15.5], [8.778, 4.811, 13.138], [10.263, 7.418, 16.571], [8.208, 8.34, 17.217], [8.564, 7.223, 10.783], [8.745, 8.754, 13.071]]}, "structure_after_r2SCAN": {"cell_angstrom": [10.5, 10.5, 30.0], "elements": "O Si O Si O O O Si O O Si Si O O Si Si O Si O Si O O O O O O Si O O Si Si O Si O O O O O O O O O Si O Si Si Si Si O O O O O O O O Si Si O O O O Si Si O O Si O O O O Si O O Hf O Hf O O O O O O O Hf Hf O Hf O O O O O O O O O O O Hf O Hf O O O Hf Hf O Hf O Hf O O O O Hf O O O O O Hf Hf Hf O Hf O Hf O O O O O Hf Hf O Hf Hf Hf O Hf O Hf O O O O O Dy Dy Ce O O O O Ce O Ce O Dy Ce O Dy O O O", "tags": "1001101011100111000101100011100111001000000110010111100010001011001111101211211111111112221221112222222121112221222121212221111122212112222111221111111111111111111111", "positions_angstrom": [[6.409, 4.749, 14.655], [8.084, 5.656, 6.82], [2.458, 1.23, 8.016], [0.628, 1.656, 12.094], [4.029, 6.02, 10.11], [4.621, 7.228, 5.725], [2.523, 3.102, 10.042], [8.967, 0.831, 7.404], [5.982, 5.001, 18.796], [5.688, 7.993, 10.645], [2.918, 3.401, 11.579], [7.81, 8.662, 7.021], [7.625, 8.585, 8.654], [8.926, 4.655, 10.589], [3.088, 6.299, 11.406], [6.509, 9.092, 9.756], [8.011, 5.58, 8.448], [2.859, 3.557, 5.987], [8.404, 7.239, 6.493], [7.471, 5.741, 13.91], [5.014, 1.647, 7.463], [4.686, 6.527, 16.228], [9.876, 2.714, 11.993], [6.356, 9.006, 6.389], [0.539, 3.223, 8.184], [4.599, 8.04, 8.188], [5.81, 2.36, 11.517], [7.229, 2.992, 12.022], [5.6, 8.99, 13.107], [5.016, 5.669, 6.139], [3.93, 6.607, 8.614], [7.452, 9.71, 10.922], [1.236, 7.398, 9.433], [2.525, 4.912, 11.991], [9.648, 1.973, 6.456], [4.716, 5.544, 7.717], [0.944, 0.955, 10.638], [10.43, 6.488, 9.172], [6.643, 5.344, 6.055], [5.637, 10.237, 8.978], [2.336, 6.854, 8.372], [2.965, 3.714, 7.598], [6.07, 1.26, 8.61], [6.643, 6.606, 12.788], [5.523, 7.644, 12.251], [10.417, 3.417, 6.666], [4.815, 8.59, 6.659], [8.627, 8.704, 11.492], [9.85, 0.458, 8.699], [9.926, 9.491, 11.031], [6.954, 0.357, 14.357], [2.015, 2.416, 12.489], [1.82, 7.189, 10.942], [3.967, 4.629, 5.392], [7.546, 1.38, 7.962], [0.984, 8.976, 9.264], [5.48, 0.011, 13.617], [3.644, 0.997, 6.874], [3.87, 9.921, 6.444], [9.304, 4.615, 6.435], [4.521, 3.3, 11.795], [1.226, 3.705, 5.683], [8.954, 6.031, 9.734], [8.676, 3.793, 11.924], [8.76, 9.914, 6.616], [3.258, 1.998, 5.627], [0.195, 10.245, 9.859], [4.03, 7.042, 12.476], [5.948, 2.162, 9.926], [8.142, 6.598, 15.121], [1.155, 1.652, 16.71], [2.073, 2.758, 8.551], [0.949, 7.641, 20.888], [2.703, 9.032, 22.795], [9.829, 0.983, 16.972], [6.258, 10.1, 18.948], [0.95, 7.918, 23.081], [6.128, 7.59, 19.0], [9.783, 10.17, 18.662], [9.526, 5.032, 18.739], [5.265, 1.808, 16.481], [9.717, 7.641, 18.92], [4.47, 7.678, 20.964], [2.669, 10.258, 18.864], [2.64, 1.163, 20.45], [2.682, 6.226, 20.507], [0.933, 10.364, 20.659], [9.701, 10.505, 24.184], [7.95, 4.102, 24.61], [4.449, 4.102, 24.617], [4.404, 9.35, 17.242], [7.952, 1.296, 24.559], [0.953, 9.356, 24.607], [7.893, 5.168, 20.682], [4.405, 5.11, 20.82], [8.072, 10.388, 20.612], [9.7, 9.032, 22.794], [7.95, 9.354, 24.61], [4.45, 6.545, 24.56], [2.702, 5.252, 24.186], [9.698, 1.255, 22.599], [2.703, 10.501, 24.186], [0.948, 6.546, 24.552], [8.021, 2.352, 20.924], [0.947, 1.298, 24.556], [9.816, 1.096, 20.449], [9.718, 6.199, 20.432], [1.187, 8.481, 17.159], [6.201, 10.503, 24.186], [2.703, 3.782, 22.795], [7.949, 2.667, 23.084], [7.948, 7.666, 20.902], [6.197, 3.783, 22.796], [2.702, 1.255, 22.604], [4.451, 9.353, 24.613], [4.453, 9.005, 19.329], [6.195, 6.506, 22.604], [4.454, 10.468, 20.693], [6.198, 9.034, 22.794], [0.976, 2.368, 20.91], [9.7, 6.504, 22.599], [7.949, 7.918, 23.083], [6.199, 5.251, 24.188], [1.008, 8.928, 19.19], [7.598, 4.164, 16.885], [7.981, 8.856, 19.26], [4.306, 2.471, 20.988], [9.081, 10.495, 14.096], [0.954, 4.104, 24.609], [2.702, 6.505, 22.602], [4.454, 1.296, 24.562], [9.072, 1.811, 15.143], [7.952, 6.543, 24.554], [4.425, 3.687, 19.353], [6.147, 6.257, 20.527], [9.702, 3.78, 22.794], [4.451, 7.915, 23.085], [0.952, 2.666, 23.082], [9.702, 5.252, 24.183], [7.729, 1.175, 17.166], [6.281, 0.998, 20.53], [4.38, 0.122, 14.76], [4.45, 2.665, 23.086], [6.199, 1.257, 22.602], [2.787, 7.679, 19.065], [0.845, 5.716, 16.815], [9.82, 2.287, 18.7], [2.965, 2.371, 18.719], [2.654, 6.802, 17.042], [3.157, 0.848, 16.838], [7.929, 3.628, 19.033], [9.672, 9.745, 15.766], [0.226, 0.563, 13.181], [6.031, 2.396, 19.134], [3.002, 5.092, 18.604], [6.491, 6.205, 16.829], [0.994, 5.144, 20.347], [6.265, 10.161, 16.64], [5.469, 1.006, 12.329], [0.98, 4.017, 18.33], [7.009, 2.707, 15.492], [8.617, 4.815, 13.184], [9.83, 7.479, 16.602], [7.713, 8.386, 17.188], [8.53, 7.224, 10.784], [8.641, 8.786, 13.086]]}, "notes_on_the_results": {"known_limit": "Where our DFT code holds a lanthanide's 4f shell in the core, it uses pslibrary's PAW files with an added f projector. That projector was set by agreement with VASP, so a repeat in VASP isn't wholly independent. "}, "run_times": ["melt and quench of 2 cells with the learned potential PET-MAD, 64 runs (166 atoms): 2,069 to 6,482 s each on 4 vCPUs (AMD EPYC, Intel Xeon).", "r²SCAN relaxation in our DFT code, 128 runs (166 atoms): 449 to 12,205 s each on 16 vCPUs (AMD EPYC, Intel Xeon).", "HSE06 single point in our DFT code, 3 runs (166 atoms): 586 to 864 s each on 16 vCPUs (AMD EPYC, Intel Xeon)."]}